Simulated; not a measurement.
{"formula": "K2Ti2S5", "space_group": "C2/c", "property": "relaxed structure and formation energy", "method": {"name": "r²SCAN", "program": "dft", "known_error": "On compounds other than oxides and halides in our tests, it missed measured formation enthalpies by 0.06 eV per atom and volumes by 1.6% on average. Its competing phases and elements may have used any of our builds. Put on one zero, their energies agreed within 0.13 meV per atom in nine of ten, but about one magnetic run in fifty ended in another state."}, "notes": ["A learned potential took the relaxation's first steps, and DFT finished it. No distortion of lower symmetry was looked for, except any that an order of spins or orbitals brings, so the crystal may be unstable against one.", "The hull is built from a list of measured and predicted phases of these elements, in the same method. Most of those were relaxed by a learned potential and then loosely by DFT, which in a few left the potential's cell as it was.", "In our tests the cohesive energies of 22 transition metals missed by 0.4 eV per atom on average, and a compound carries its elements' errors in proportion.", "A label such as S1 counts that element's sites, in the structure's order.", "The formation energy is relative to bcc K, ω-Ti (lower in r²SCAN than its usual form) and orthorhombic S₈.", "Our list of phases has no other structure of this formula, so none was compared.", "The gap in r²SCAN is typically 20 to 30% too narrow, by our tests."], "values": {"formation_energy_eV_per_atom": -1.55, "energy_above_hull_meV_per_atom": 26, "cohesive_energy_eV_per_atom": 4.42, "band_gap_eV": 1.49, "gap_is_direct": false, "least_direct_gap_eV": 1.69, "density_g_per_cm3": 2.54, "volume_Å3_per_atom": 24.29, "magnetic_order": "none", "dimensions_of_bonding": 3, "is_polar": false, "nearest_neighbours_Å": {"Ti–S": 2.25, "K–S": 3.08}, "neighbours": {"K": "8 S at 3.08 to 3.50 Å [1 more S at 3.93 Å]", "Ti": "5 S at 2.25 to 2.51 Å [distorted TiS₅ trigonal bipyramid]", "S1": "2 Ti at 2.39 Å (130° apart) and 4 K (2 at 3.43 and 2 at 3.50 Å)", "S2": "2 Ti at 2.37 Å (98° apart) and 3 K (1 at 3.08, 1 at 3.25 and 1 at 3.43 Å)", "S3": "2 Ti at 2.25 and 2.51 Å (91° apart) and 3 K (1 at 3.15, 1 at 3.31 and 1 at 3.43 Å)"}, "shortest_distances_of_other_pairs_Å": {"Ti–Ti": 3.41, "K–Ti": 3.78}, "lowest_mixture_of_other_formulas": [{"formula": "K2TiS3", "space_group": "C2/c", "share_of_atoms": 0.495, "formation_energy_eV_per_atom": -1.598, "structure_is_from": "the Materials Project"}, {"formula": "KTi3S6", "space_group": "R-3", "share_of_atoms": 0.43, "formation_energy_eV_per_atom": -1.623, "structure_is_by_analogy": true}, {"formula": "K4Ti3S14", "space_group": "C2/c", "share_of_atoms": 0.075, "formation_energy_eV_per_atom": -1.162, "structure_is_from": "the Materials Project"}], "energy_above_that_mixture_meV_per_atom": 26}, "structure": {"cell": {"a": 10.448, "b": 7.449, "c": 11.816, "beta": 108.03}, "sites": [["K", "8f", 0.2135, 0.161, 0.3122], ["Ti", "8f", 0.0959, 0.3478, 0.9414], ["S", "4e", 0, 0.787, 0.25], ["S", "8f", 0.0165, 0.3738, 0.1078], ["S", "8f", 0.1934, 0.0558, 0.0352]], "relaxed_in": "r²SCAN", "before_relaxation": {"source": "a calculated one from the Open Quantum Materials Database", "space_group": "C2/c", "cell": {"a": 10.459, "b": 7.499, "c": 11.864, "beta": 108.22}, "sites": [["K", "8f", 0.2152, 0.1641, 0.3142], ["Ti", "8f", 0.0963, 0.3485, 0.9412], ["S", "4e", 0, 0.7839, 0.25], ["S", "8f", 0.014, 0.3729, 0.1067], ["S", "8f", 0.1911, 0.059, 0.0354]]}}, "notes_on_the_results": {"notes": ["Through its 5 S, Ti shares edges with 2 Ti, and a corner with 1 Ti (Ti–S–Ti 130°). That count leaves out K.", "The relaxed crystal is itself among the listed phases, one from OQMD.", "No moments survive from a start with parallel spins.", "The band gap is indirect, from Γ to the zone-boundary point k = (1, 0, 0). The least direct gap lies at the zone-boundary point k = (1, 0, 0). Here k is in the reciprocal axes of the conventional cell."]}, "run_times": {"relaxation_and_ground_state": ["The learned potential PET-MAD, first guess at the structure, which DFT may not use (18 atoms): 22 s on 4 vCPUs (AMD EPYC).", "r²SCAN single point, 2 runs (18 atoms): 13 s (96 k-points) and 21 s (24 k-points, spin-polarised) on 4 vCPUs.", "r²SCAN relaxation (18 atoms, 24 k-points, 5 steps): 55 s on 4 vCPUs (AMD EPYC 7R43).", "r²SCAN single point with band energies, 2 runs (18 atoms, 24 k-points): 6 s (bands at 37 k-points) and 14 s (bands at 78 k-points) on 16 vCPUs (AMD EPYC).", "r²SCAN single point with band energies (18 atoms, 24 k-points, bands at 8 k-points): 18 s on 4 vCPUs (Intel Xeon).", "Together these used 14 vCPU-minutes."]}}